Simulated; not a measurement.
{"formula": "C24H34O6", "space_group": "C2", "property": "relaxed structure and formation energy", "method": {"name": "r²SCAN+rVV10", "program": "dft", "known_error": "On molecular and organic crystals with hydrogen in our tests, none with a Hubbard U, it put 14 formation energies 0.1 eV per atom below their measured enthalpies, and made volumes 5% too small, on average. Its competing phases and elements may have used any of our builds. Put on one zero, their energies agreed within 0.13 meV per atom in nine of ten, but about one magnetic run in fifty ended in another state."}, "notes": ["The hull is built from a list of measured and predicted phases of these elements, in the same method. Most of those were relaxed by a learned potential and then loosely by DFT, which in a few left the potential's cell as it was.", "The formation energy leaves out zero-point energy, which matters with so much hydrogen.", "The cohesive energy is relative to free atoms, and not to free molecules.", "An organic compound can lie far above the hull and still keep, since its bonds change only over high barriers.", "The groups are judged by their atoms' distances, and leave out bonds to metals.", "A label such as C1 counts that element's sites, in the structure's order.", "The formation energy is relative to graphite, H₂ molecules and O₂ molecules.", "Our list of phases has no other structure of this formula, so none was compared.", "In a crystal of molecules, the gap in r²SCAN+rVV10 was typically 35 to 45% narrower than by G₀W₀ in our tests."], "structure": {"cell": {"a": 21.9, "b": 5.231, "c": 10.702, "beta": 116.99}, "sites": [["C", "4c", 0.0395, 0.0113, 0.0344], ["C", "4c", 0.0664, 0.0456, 0.9274], ["C", "4c", 0.0724, 0.3184, 0.7622], ["C", "4c", 0.0709, 0.7673, 0.1197], ["C", "4c", 0.1076, 0.5, 0.4721], ["C", "4c", 0.1476, 0.779, 0.2062], ["C", "4c", 0.1788, 0.9605, 0.3111], ["C", "4c", 0.1894, 0.6036, 0.1817], ["C", "4c", 0.2089, 0.298, 0.6361], ["C", "4c", 0.2245, 0.7718, 0.8712], ["C", "4c", 0.2499, 0.9709, 0.3892], ["C", "4c", 0.2397, 0.1102, 0.7406], ["H", "4c", 0.0611, 0.5133, 0.7217], ["H", "4c", 0.0475, 0.8922, 0.8481], ["H", "4c", 0.049, 0.1823, 0.675], ["H", "4c", 0.047, 0.7305, 0.1882], ["H", "4c", 0.057, 0.1759, 0.1054], ["H", "4c", 0.058, 0.6043, 0.0483], ["H", "4c", 0.0528, 0.4715, 0.4326], ["H", "4c", 0.1227, 0.0314, 0.9798], ["H", "4c", 0.1279, 0.287, 0.8104], ["H", "4c", 0.1206, 0.4942, 0.3848], ["H", "4c", 0.1229, 0.6854, 0.5248], ["H", "4c", 0.1478, 0.0966, 0.3338], ["H", "4c", 0.1652, 0.4602, 0.1008], ["H", "4c", 0.1812, 0.6713, 0.8716], ["H", "4c", 0.2273, 0.6158, 0.5307], ["H", "4c", 0.2416, 0.1357, 0.1443], ["H", "4c", 0.2473, 0.3699, 0.0284], ["O", "4c", 0.0467, 0.2869, 0.8607], ["O", "4c", 0.1393, 0.2956, 0.5676], ["O", "4c", 0.1958, 0.9481, 0.7585]], "relaxed_in": "r²SCAN+rVV10", "before_relaxation": {"source": "a measured one from the Crystallography Open Database", "space_group": "C2", "cell": {"a": 22.609, "b": 5.351, "c": 11.087, "beta": 117.33}, "sites": [["C", "4c", 0.0387, 0, 0.0326], ["C", "4c", 0.0638, 0.0294, 0.929], ["C", "4c", 0.0643, 0.302, 0.763], ["C", "4c", 0.0695, 0.7648, 0.1186], ["C", "4c", 0.1176, 0.5182, 0.4903], ["C", "4c", 0.145, 0.7823, 0.2019], ["C", "4c", 0.1741, 0.9566, 0.3037], ["C", "4c", 0.186, 0.6215, 0.1763], ["C", "4c", 0.217, 0.3145, 0.648], ["C", "4c", 0.2273, 0.8002, 0.8718], ["C", "4c", 0.2434, 0.9742, 0.3788], ["C", "4c", 0.2455, 0.1352, 0.75], ["H", "4c", 0.0472, 0.4592, 0.719], ["H", "4c", 0.0476, 0.8921, 0.8648], ["H", "4c", 0.049, 0.1705, 0.6967], ["H", "4c", 0.0501, 0.7391, 0.1795], ["H", "4c", 0.0546, 0.1443, 0.0937], ["H", "4c", 0.0586, 0.6208, 0.059], ["H", "4c", 0.0701, 0.5022, 0.4509], ["H", "4c", 0.1121, 0.0244, 0.9739], ["H", "4c", 0.1121, 0.3064, 0.8072], ["H", "4c", 0.131, 0.5138, 0.4198], ["H", "4c", 0.131, 0.6741, 0.5382], ["H", "4c", 0.1473, 0.0645, 0.3229], ["H", "4c", 0.1671, 0.502, 0.1083], ["H", "4c", 0.1911, 0.7092, 0.8737], ["H", "4c", 0.2377, 0.594, 0.5534], ["H", "4c", 0.2448, 0.1872, 0.1464], ["H", "4c", 0.2471, 0.3796, 0.042], ["O", "4c", 0.0418, 0.2581, 0.8593], ["O", "4c", 0.1481, 0.3183, 0.5819], ["O", "4c", 0.2017, 0.9835, 0.7689]]}}, "values": {"formation_energy_eV_per_atom": -0.218, "energy_above_hull_meV_per_atom": 192, "cohesive_energy_eV_per_atom": 4.62, "band_gap_eV": 3.98, "gap_is_direct": false, "least_direct_gap_eV": 4.04, "density_g_per_cm3": 1.27, "volume_Å3_per_atom": 8.54, "magnetic_order": "none", "covalent_groups_of_non_metals_per_formula_unit": {"C24H34O6": 1}, "dimensions_of_bonding": 0, "is_polar": true, "nearest_neighbours_Å": {"C–H": 1.08, "C–O": 1.36, "C–C": 1.39}, "neighbours": {"C1": "1 H at 1.10 Å and 3 C (1 at 1.52 and 2 at 1.54 Å)", "C2": "2 H at 1.10 Å (107° apart), 1 O at 1.42 Å and 1 C at 1.52 Å (O–C–C 111°)", "C3, C5 and C10": "3 H at 1.09 to 1.10 Å and 1 O at 1.41 to 1.42 Å", "C4": "2 H at 1.09 and 1.10 Å (106° apart) and 2 C at 1.51 and 1.54 Å (C–C–C 114°)", "C6": "3 C (1 at 1.39, 1 at 1.40 and 1 at 1.51 Å)", "C7, C8 and C11": "1 H at 1.08 Å and 2 C at 1.39 to 1.40 Å (C–C–C 120 to 121°)", "C9 and C12": "1 O at 1.36 Å and 2 C at 1.39 to 1.41 Å", "H1, H2, H3, H4, H5, H6, H7, H8, H9, H10, H11, H12, H13, H14, H15, H16 and H17": "1 C at 1.08 to 1.10 Å", "O1, O2 and O3": "2 C at 1.36 to 1.42 Å (110 to 117° apart)"}, "lowest_mixture_of_other_formulas": [{"formula": "CH4", "space_group": "I-43m", "share_of_atoms": 0.43, "formation_energy_eV_per_atom": -0.258, "structure_is_from": "the Materials Project"}, {"formula": "C", "share_of_atoms": 0.289}, {"formula": "H2O", "space_group": "R-3", "share_of_atoms": 0.281, "formation_energy_eV_per_atom": -1.067, "structure_is_from": "the Materials Project"}], "energy_above_that_mixture_meV_per_atom": 192}, "measured": ["Measured at an unlisted temperature: a = 22.609 Å, b = 5.351 Å, c = 11.087 Å and β = 117.33° (Acta Crystallographica E, 2003; COD 2202007). The relaxed volume is 8.3% smaller. In the measured cell, the relaxed fractional coordinates put every atom but H within 0.24 Å of its measured place, and every H within 0.45 Å. A measured place of H is often rough, above all where it was found with X-rays, which hardly see H and put it too near the atom that it is bonded to."], "notes_on_the_results": {"notes": ["DFT reaches this structure both by itself and after a learned potential has taken the relaxation's first steps. No distortion of lower symmetry was looked for, except any that an order of spins or orbitals brings, so the crystal may be unstable against one.", "Its volume ends 8% smaller than in the measured structure from which it began. The calculation leaves out thermal and zero-point expansion.", "The strongest bonds, judged by their lengths, form separate C₂₄H₃₄O₆ groups, and the shortest contact between those is H–H at 2.27 Å. Between atoms other than H it is C–O at 3.04 Å.", "No moments survive from a start with parallel spins.", "The band gap is indirect, from a point near k = (0.78, 0.41, −0.5) to Γ. The least direct gap lies at Γ. Here k is in the reciprocal axes of the conventional cell."]}, "run_times": {"relaxation_and_ground_state": ["The learned potential PET-MAD, first guess at the structure, which DFT may not use (64 atoms): 51 s on 4 vCPUs (AMD EPYC).", "r²SCAN+rVV10 single point, 2 runs (64 atoms, 20 k-points, spin-polarised): 18 to 19 s each on 16 vCPUs (AMD EPYC).", "r²SCAN+rVV10 relaxation, 3 runs (64 atoms): from 16 s (80 k-points, 2 steps) to 37 s (20 k-points, 12 steps) on 16 vCPUs (AMD EPYC), summing to 74 s.", "r²SCAN+rVV10 single point with band energies, 2 runs (64 atoms, 20 k-points): 17 s (bands at 20 k-points) and 33 s (bands at 62 k-points) on 16 vCPUs (AMD EPYC).", "Together these used 46 vCPU-minutes."]}}